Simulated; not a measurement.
{"formula": "C6H16CdN2O11", "space_group": "C2/c", "property": "Bader charges", "method": {"name": "r²SCAN+rVV10, with Bader's analysis of the density", "program": "our DFT code", "known_error": "In our tests on over 100 crystals, our DFT code's and VASP's mean charges of an element differed by 0.01 e in the median, and by about 0.3 e at most, in perchlorates, where our DFT code's match a calculation with all the electrons."}, "notes": ["Sites are numbered by element in the order of the structure's list, and are given only where an element's atoms differ by 0.05 e or more.", "A Bader charge is not an oxidation state: in a salt it's usually smaller, and in an alloy it also counts how the atoms share the space.", "Our own script averages the atoms' charges, and gives any maximum of the density on a bond between two like atoms of a non-metal or metalloid to those atoms.", "The remaining notes are on the crystal's structure and ground state.", "The gap in r²SCAN+rVV10 is typically 20 to 30% too narrow, by our tests."], "values": {"mean_charges_e": {"N": -1.32, "H": 0.49, "Cd": 1.41, "C": 1.22, "O": -1.26}, "charges_of_unlike_sites_e": {"H1": 0.51, "H2": 0.65, "H3": 0.11, "H4": 0.64, "H5": 0.65, "H6": 0.07, "H7": 0.64, "H8": 0.63, "C1": 1.72, "C2": 1.56, "C3": 0.37}, "mean_basin_volumes_Å3": {"N": 13.5, "H": 2.8, "Cd": 14.8, "C": 5.7, "O": 16.8}}, "structure": {"cell": {"a": 6.875, "b": 7.855, "c": 22.905, "beta": 94.4}, "sites": [["N", "8f", 0.1652, 0.1065, 0.4438], ["H", "8f", 0.0207, 0.1157, 0.4501], ["H", "8f", 0.0803, 0.0487, 0.2268], ["H", "8f", 0.0988, 0.0729, 0.8795], ["H", "8f", 0.1415, 0.4262, 0.9327], ["H", "8f", 0.1522, 0.3026, 0.1875], ["H", "8f", 0.169, 0.403, 0.0829], ["H", "8f", 0.2287, 0.1418, 0.1516], ["H", "8f", 0.2329, 0.428, 0.3942], ["Cd", "4e", 0, 0.6966, 0.25], ["C", "8f", 0.183, 0.4076, 0.6505], ["C", "8f", 0.2045, 0.3072, 0.5221], ["C", "8f", 0.2258, -0.0032, 0.3986], ["O", "4e", 0, 0.9746, 0.25], ["O", "8f", 0.0256, 0.314, 0.5247], ["O", "8f", 0.0929, 0.5008, 0.6852], ["O", "8f", 0.1974, 0.2504, 0.656], ["O", "8f", 0.2109, 0.1862, 0.1914], ["O", "8f", 0.2446, 0.0399, 0.0878]], "relaxed_in": "r²SCAN+rVV10", "starting_structure": "a measured one from the Crystallography Open Database"}, "ground_state": {"method": "r²SCAN+rVV10", "program": "our DFT code", "energy_above_hull_meV_per_atom": 83, "magnetic_order": "none"}, "notes_on_the_results": {"notes": ["The remaining notes are on the crystal's structure and ground state.", "Its volume ends 7% smaller than in the measured structure from which it began. The calculation leaves out thermal and zero-point expansion."]}, "run_times": {"this_property": ["Our DFT code, r²SCAN+rVV10 single point with Bader charges (72 atoms, 72 k-points): 37 s on 16 vCPUs (AMD EPYC)."]}}